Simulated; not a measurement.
{"formula": "Ga3HfBr7", "space_group": "Cm", "property": "refractive index and optical absorption", "method": {"name": "r²SCAN+rVV10 by independent particles, moved to HSE06's gap, without excitons, local fields, phonons or spin–orbit coupling", "program": "dft", "known_error": "In our tests on 54 crystals with direct gaps over 1.2 eV, it missed the refractive index measured below the gap by 3% on average, while Abbe numbers were about a quarter too high, and absorption near the edge was often only half the measured."}, "notes": ["The onsets share the error of HSE06's gap. In our tests on 31 oxides and halides of Zn, Cd, Ga, In, Ge, Sn or Sb, HSE06's gap was nearly always narrower than the measured one, by 0.55 eV on average.", "Coordinates of k are in the reciprocal axes of the conventional cell.", "The remaining notes are on the crystal's structure and ground state.", "The gap of a halide in r²SCAN+rVV10 is typically 25 to 35% too narrow, by our tests."], "caution": "The crystal's structure or ground state is in some doubt; see the notes after the results.", "structure": {"cell": {"a": 10.205, "b": 10.286, "c": 6.972, "beta": 111.79}, "sites": [["Ga", "2a", 0, 0, 0], ["Ga", "4b", 0.0554, 0.2447, 0.4654], ["Hf", "2a", 0.5667, 0, -0.0362], ["Br", "2a", 0.0675, 0, 0.677], ["Br", "2a", 0.4194, 0, 0.1925], ["Br", "2a", 0.7089, 0, 0.7093], ["Br", "4b", 0.2357, 0.3192, 0.1737], ["Br", "4b", 0.4036, 0.1809, 0.7294]], "relaxed_in": "r²SCAN+rVV10", "starting_structure": "a calculated one from the Alexandria database"}, "values": {"refractive_index_at_long_wavelengths": 2.21, "electronic_permittivity": 4.87, "refractive_index_at_589_nm": 2.34, "refractive_index_at_589_nm_by_polarisation": {"nearly perpendicular to the bc plane": 2.28, "along b": 2.35, "at 4° from c": 2.4}, "birefringence_at_long_wavelengths": 0.079, "birefringence_at_589_nm": 0.114, "abbe_number": 11, "onset_of_direct_absorption_at_1_per_μm_eV": 3.21, "onset_above_band_gap_eV": 0.12, "onset_of_direct_absorption_at_10_per_μm_eV": 3.39, "direct_absorption_at_589_nm_per_μm": 0, "efficiency_of_an_ideal_solar_cell_0.5_μm_thick_by_direct_absorption_percent": 2.6}, "ground_state": {"method": "r²SCAN+rVV10", "program": "dft", "energy_above_hull_meV_per_atom": 80, "magnetic_order": "none"}, "notes_on_the_results": {"notes": ["Every transition is moved up by 0.55 eV, which makes the least direct gap 3.20 eV, as in HSE06. The band gap in HSE06 is 3.09 eV, and without phonons nothing is absorbed between the two.", "The transition across r²SCAN+rVV10's least direct gap, at the zone-boundary point k = (0.5, 0.5, 0), is weak: its Kane energy 2|p|²/m is 0.19 eV, as a mean over polarisations. The first transition at that point whose mean Kane energy is 1 eV or more lies 1.34 eV higher.", "The polarisations' onsets lie close together: their spread, from where one reaches 1 per μm to where all do, is 0.05 eV.", "Up to 10 eV, the mean ε₂, smoothed by 0.1 eV, has peaks of 3.9 at 3.7 eV and 6.8 at 5.4 eV.", "Sunlight (AM1.5G) offers 1.4 mA/cm² above the band gap of 3.09 eV, of which a film 500 nm thick on a mirror, with no reflection at its front, absorbs 1.0 by direct transitions. With only the radiative loss of a perfect absorber with that gap, a film's efficiency would be 2.6%.", "Spin–orbit coupling, which is left out, narrows the band gap by 0.06 eV, but hardly changes the least direct one.", "The remaining notes are on the crystal's structure and ground state.", "The crystal's relaxation moved far from the starting structure.", "The crystal's strongest bonds, judged by their lengths, formed layers before its relaxation, and now form a three-dimensional network."]}, "run_times": {"this_property": ["HSE06 single point with band energies (11 atoms, 36 k-points, bands at 7 k-points): 51 s on 16 vCPUs (Intel Xeon).", "r²SCAN+rVV10 single point with independent-particle optics (11 atoms, 48 k-points, 24-point k-mesh for the optics, 122 bands, k·p interpolation between the k-points): 1.9 min on 4 vCPUs (Intel Xeon).", "r²SCAN+rVV10 single point with independent-particle optics (11 atoms, 48 k-points, 1 k-point for the optics, 30 empty bands): 83 s on 4 vCPUs (Intel Xeon).", "Together these used 27 vCPU-minutes."]}}